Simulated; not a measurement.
{"formula": "CsHF2", "space_group": "I4/mcm", "property": "phonon spectrum", "method": {"name": "harmonic phonons by finite displacements in r²SCAN", "program": "The DFT code for the forces and phonopy 4.13 for the interpolation, with our own scripts for the force constants and sums", "known_error": "In our tests of r²SCAN on insulators without moments, the highest optical frequency at Γ, without any longitudinal shift, was typically 1.3% from the measured one (91 crystals) and the entropy at 298 K 1.2% (62), with nine in ten within about 6 and 4%, but one soft polar mode was 30% too low."}, "notes": ["The force constants are from frozen waves at 13 distinct wavevectors, on a superlattice that is at least 23 Å across.", "The LO–TO splitting is from Born charges and ε∞ found by perturbation theory with r²SCAN.", "The optical frequencies at Γ are without the shift of the longitudinal modes.", "The sums over the modes are given whether or not the crystal survives to each temperature, and leave out anharmonicity and thermal expansion.", "An instability between the calculated wavevectors could be missed, as could a weak one to a uniform strain.", "The Debye temperature is that of a Debye spectrum with the same mean frequency, and can lie far from the usual one, which rests on the sound waves.", "The dispersion's lines are in the reciprocal axes of the conventional cell, and run from Γ up to the wave that doubles the primitive cell. A point with * is interpolated, which is least sure for the lowest branches, and can make a real mode imaginary. At ζ = 0 the longitudinal modes have their shift for that direction.", "Wavevectors q are in the reciprocal axes of the conventional cell.", "The remaining notes are on the crystal's structure and ground state.", "The gap of a halide in r²SCAN is typically 25 to 35% too narrow, by our tests."], "structure": {"cell": {"a": 6.116, "c": 7.815}, "sites": [["Cs", "4a", 0, 0, 0.25], ["H", "4d", 0, 0.5, 0], ["F", "8h", 0.1316, 0.6316, 0]], "relaxed_in": "r²SCAN", "starting_structure": "a calculated one from the Materials Project"}, "values": {"has_imaginary_modes": false, "highest_frequency_cm-1": 1603, "optical_frequencies_at_gamma_cm-1": [46, 46, 76, 90, 90, 106, 106, 108, 112, 125, 133, 133, 138, 639, 643, 1219, 1219, 1247, 1273, 1344, 1344], "highest_longitudinal_frequency_at_gamma_cm-1": 1603, "frequencies_at_zone_boundary_cm-1": {"q = (1/2, 1/2, 0)": [27, 34, 43, 47, 74, 81, 85, 87, 104, 106, 113, 128, 130, 133, 135, 153, 640, 642, 1222, 1224, 1249, 1270, 1333, 1534], "q = (0, 0, 1)": [39, 39, 49, 55, 55, 81, 81, 102, 102, 103, 104, 120, 133, 133, 161, 179, 638, 644, 1215, 1215, 1251, 1275, 1357, 1357], "q = (1/2, 0, 1/2)": [42, 42, 46, 46, 69, 69, 93, 93, 104, 104, 119, 119, 126, 126, 153, 153, 640, 640, 1236, 1236, 1261, 1261, 1395, 1395]}, "dispersion_cm-1": {"(ζ, 0, 0)": {"ζ = 0": [0, 0, 0, 46, 46, 76, 90, 106, 106, 108, 111, 112, 125, 133, 138, 170, 639, 643, 1219, 1245, 1247, 1273, 1344, 1603], "ζ = 1/4*": [16, 23, 36, 46, 51, 76, 93, 105, 106, 107, 110, 113, 126, 131, 137, 168, 639, 642, 1228, 1242, 1248, 1272, 1342, 1572], "ζ = 1/2": [30, 40, 46, 52, 59, 82, 92, 94, 104, 105, 108, 126, 127, 131, 136, 168, 640, 641, 1235, 1236, 1249, 1272, 1336, 1486], "ζ = 3/4*": [37, 44, 48, 51, 60, 83, 84, 96, 102, 103, 105, 122, 130, 134, 152, 174, 638, 643, 1224, 1225, 1251, 1273, 1348, 1395], "ζ = 1": [39, 39, 49, 55, 55, 81, 81, 102, 102, 103, 104, 120, 133, 133, 161, 179, 638, 644, 1215, 1215, 1251, 1275, 1357, 1357]}, "(ζ, ζ, 0)": {"ζ = 0": [0, 0, 0, 46, 46, 76, 90, 106, 106, 108, 111, 112, 125, 133, 138, 170, 639, 643, 1219, 1245, 1247, 1273, 1344, 1603], "ζ = 1/8*": [9, 12, 30, 47, 48, 76, 88, 105, 108, 109, 110, 111, 126, 133, 138, 168, 639, 643, 1220, 1243, 1248, 1273, 1342, 1593], "ζ = 1/4": [19, 23, 47, 49, 56, 75, 85, 102, 104, 109, 111, 115, 127, 133, 137, 163, 640, 642, 1222, 1238, 1248, 1272, 1339, 1569], "ζ = 3/8*": [25, 31, 45, 47, 74, 75, 83, 92, 104, 108, 112, 124, 129, 133, 136, 156, 640, 641, 1223, 1228, 1249, 1271, 1335, 1545], "ζ = 1/2": [27, 34, 43, 47, 74, 81, 85, 87, 104, 106, 113, 128, 130, 133, 135, 153, 640, 642, 1222, 1224, 1249, 1270, 1333, 1534]}, "(0, 0, ζ)": {"ζ = 0": [0, 0, 0, 46, 46, 76, 90, 90, 106, 106, 108, 125, 133, 133, 138, 185, 639, 643, 1219, 1219, 1263, 1273, 1344, 1344], "ζ = 1/4*": [12, 12, 35, 48, 48, 75, 88, 88, 106, 106, 107, 124, 133, 133, 142, 182, 638, 643, 1218, 1218, 1265, 1270, 1344, 1344], "ζ = 1/2": [26, 26, 51, 51, 67, 69, 86, 86, 104, 104, 106, 122, 133, 133, 156, 176, 638, 643, 1217, 1217, 1263, 1269, 1350, 1350], "ζ = 3/4*": [36, 36, 54, 54, 56, 83, 83, 93, 102, 102, 105, 120, 134, 134, 167, 172, 638, 644, 1216, 1216, 1255, 1273, 1357, 1357], "ζ = 1": [39, 39, 49, 55, 55, 81, 81, 102, 102, 103, 104, 120, 133, 133, 161, 179, 638, 644, 1215, 1215, 1251, 1275, 1357, 1357]}}, "density_of_states": {"bin_width_cm-1": 100, "percent_of_modes": [33, 34, 0, 0, 0, 0, 8, 0, 0, 0, 0, 0, 17, 5, 3, 1, 0]}, "mean_frequency_cm-1": 440, "mean_frequency_by_element_cm-1": {"Cs": 59, "H": 1269, "F": 216}, "debye_temperature_of_the_mean_frequency_K": 844, "widest_gap_cm-1": 571, "branch_groups": [{"branches": 16, "range_cm-1": [0, 185], "kinetic_energy_percent": {"F": 62, "Cs": 37}}, {"branches": 2, "range_cm-1": [637, 644], "kinetic_energy_percent": {"F": 100}}, {"branches": 4, "range_cm-1": [1215, 1275], "kinetic_energy_percent": {"H": 98}}, {"branches": 2, "range_cm-1": [1333, 1603], "kinetic_energy_percent": {"H": 98}}], "zero_point_energy_meV_per_atom": 81.9, "vibrational_free_energy_meV_per_atom": {"50 K": 81, "100 K": 75, "200 K": 53, "298 K": 24, "600 K": -101, "1000 K": -317}, "vibrational_entropy_J_per_K_mol_atoms": {"50 K": 6.6, "100 K": 14.9, "200 K": 25.6, "298 K": 32.4, "600 K": 46.0, "1000 K": 57.4}, "isochoric_heat_capacity_J_per_K_mol_atoms": {"50 K": 9.5, "100 K": 14.1, "200 K": 16.4, "298 K": 17.8, "600 K": 21.2, "1000 K": 23.2}, "isochoric_specific_heat_at_298_K_J_per_g_K": 0.414, "mean_on_site_force_constant_N_per_m": {"Cs": 36, "H": 98, "F": 113}, "rms_displacement_along_one_axis_at_298_K_Å": {"Cs": 0.172, "H": 0.196, "F": 0.201}, "rms_displacement_along_one_axis_at_0_K_Å": {"Cs": 0.051, "H": 0.13, "F": 0.086}, "rms_displacement_by_axis_at_298_K_Å": {"Cs": {"c": 0.152, "perpendicular to c": 0.181}, "H": {"c": 0.193, "perpendicular to c": 0.197}, "F": {"c": 0.224, "perpendicular to c": 0.188}}}, "measured": ["The measured heat capacity is 21.82 J/(K·mol of atoms), at 298 K (assessed by Wagman et al., NBS Technical Note 270-8, 1981).", "The measured standard entropy is 33.8 J/(K·mol of atoms), at 298 K (assessed by Wagman et al., NBS Technical Note 270-8, 1981).", "A measured heat capacity is at constant pressure, and so tends to lie above one at constant volume. It also includes any share of the spins and of the conduction electrons.", "A measured entropy includes any share of the spins and of the conduction electrons, and what expansion adds, which a value at a fixed volume leaves out.", "Measured: heat capacity 87.3 J/(mol K) (single crystal, 298 K).", "Measured: heat capacity 87.28 J/(mol K) (298.15 K, evaluated compilation).", "Measured: standard entropy 135 J/(mol K), or 33.8 J/(K·mol of atoms) (298.15 K, evaluated compilation).", "Measured: standard entropy 135 J/(mol K) (298 K).", "Measured: standard entropy 135 J/(mol K) (298.15 K, evaluated compilation)."], "ground_state": {"method": "r²SCAN", "program": "dft", "energy_above_hull_meV_per_atom": 0, "magnetic_order": "none"}, "notes_on_the_results": {"notes": ["The zone's boundary is listed only where a wave doubles the cell. The softest mode there has 90% of its kinetic energy on Cs and 10% on F, and moves the atoms mostly perpendicular to c. Cs moves furthest."]}, "run_times": {"this_property": ["r²SCAN single point, 22 runs: from 5 s (8 atoms, 4×4×4 k-mesh) to 17 s (16 atoms, 32 k-points) on 4 vCPUs (AMD EPYC), summing to 4.8 min.", "r²SCAN single point, 47 runs (32 atoms, 16 k-points): 8 to 18 s each on 16 vCPUs (AMD EPYC), summing to 8.7 min.", "r²SCAN DFPT permittivity and Born charges with their ground state (8 atoms, 75 k-points, further k-points of its own for the field's response): 11 s on 4 vCPUs (AMD EPYC).", "phonopy, phonon spectrum and thermal properties from given force constants (8 atoms): 3 s on 4 vCPUs (AMD EPYC).", "phonopy, phonon density of states from given force constants (8 atoms): 2 s on 4 vCPUs (AMD EPYC).", "phonopy, phonon dispersion from given force constants (8 atoms): 2 s on 4 vCPUs (AMD EPYC).", "Together these used 2.7 vCPU-hours."]}}